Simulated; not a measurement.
{"formula": "WSe2", "space_group": "P6_3/mmc", "property": "point defect", "of": {"defect": "Ge on W's site"}, "method": {"name": "HSE06 supercell at one k-point, with the atoms relaxed from where r²SCAN+rVV10 left them after a search in PBEsol, and corrected for its size", "program": "VASP 6.6.1, with our DFT code for the band gap and the permittivities, and pydefect 0.10.1 for the correction", "known_error": "This sort of defect wasn't checked systematically, but donors' levels deeper than 0.1 eV were 0.3 eV from measured ones on average, and anion vacancies' 0.5 eV; those tests had no relaxation in the hybrid. This method failed a later check on impurities of many sorts, though it would have passed without the cases in Ge. It missed 11 of 52 measured levels, and we allowed at most a fifth. With each missed one put at a band edge, it was off by 17% of the gap on average, and a guess of mid-gap by 24%. That leaves out 54 more, which it hadn't settled or hadn't been run for. Of the 33 in hosts other than Ge it missed 2, and was off by 9%, against that guess's 24%."}, "notes": ["Charges from +2 to −4 were calculated, in a supercell of 54 atoms whose images lie 9.9 Å apart. There, at one mean-value k-point, away from Γ, VASP relaxed 34 defect structures with PBEsol, and then, with r²SCAN+rVV10, the best at each charge that the defect held. A relaxation stops, often at its first step in the second functional, once it is predicted to gain under 4 meV more in the first or 8 meV in the second, and that gain is counted. One that runs out of steps may have up to 50 meV left. The size correction (after Kumagai and Oba) uses a static permittivity of 6.4 to 14.6 by axis.", "VASP then relaxed the perfect cell and six of the defect's structures in HSE06, on the same lattice but without dispersion forces. The perfect cell's atoms moved by up to 0.02 Å, which gained 0.13 eV, and the defect's structures were given the same moves beforehand. The valence-band top is the perfect cell's highest level, moved by r²SCAN's step from its k-point to the true top. The gap of 1.52 eV is HSE06's by our DFT code on r²SCAN's structure, plus the 0.02 eV by which relaxing widened it at the cell's k-point. These values leave out spin–orbit coupling, which narrows the ground state's gap by 0.08 eV.", "An electron that might trap itself beside it wasn't sought. Only the nearest neighbours are listed, so longer bonds may be left out.", "The remaining notes are on the crystal's structure and ground state.", "The gap in r²SCAN+rVV10 is typically 20 to 30% too narrow, by our tests."], "caution": "Some of these results are doubtful; see the notes after them.", "structure": {"cell": {"a": 3.3, "c": 13.149}, "sites": [["W", "2c", "1/3", "2/3", 0.25], ["Se", "4f", "1/3", "2/3", 0.6233]], "relaxed_in": "r²SCAN+rVV10", "starting_structure": "a measured one from the Crystallography Open Database"}, "values": {"stable_charges": null, "transition_levels": null}, "ground_state": {"method": "r²SCAN+rVV10", "program": "our DFT code", "energy_above_hull_meV_per_atom": 0, "magnetic_order": "none"}, "notes_on_the_results": {"notes": ["The defect's levels aren't settled, since not every starting structure settled in the search for a distortion that traps a hole there. What follows is what came out all the same, and none of it is settled.", "As the Fermi level rises through the gap, the defect's charge goes from 0 to −1, then −2, then −3. (0/−1) lies 0.69 eV above the valence-band top and 0.83 eV below the conduction-band bottom. (−1/−2) lies 1.30 eV above the valence-band top and 0.22 eV below the conduction-band bottom. (−2/−3) lies 1.38 eV above the valence-band top and 0.14 eV below the conduction-band bottom.", "Counting from the valence-band top, the study from r²SCAN+rVV10's energies, in HSE06's gap of 1.50 eV on r²SCAN's structure, has (0/−1) at 0.68 eV; (−1/−2) at 1.25 eV.", "At a charge of 0, it has 5 Se at 2.44 to 2.59 Å and 2 W at 2.88 Å, where W had 6 Se at 2.52 Å (of which 1 Se is now 3.39 Å away), and lies 0.6 Å off the site. At a charge of −1, with one unpaired electron and 60% of the atoms' spin on two W, it has 5 Se at 2.44 to 2.57 Å and 2 W at 2.88 Å, where W had 6 Se at 2.52 Å (of which 1 Se is now 3.34 Å away), and lies 0.6 Å off the site. At a charge of −2, it has 6 Se at 2.51 to 2.57 Å, where W had 6 Se at 2.52 Å. At a charge of −3, with one unpaired electron and 51% of the atoms' spin on one W, it has 6 Se at 2.53 Å, where W had 6 Se at 2.52 Å.", "The defect's own relaxation in HSE06 gained 0.01 eV at +2, 0.01 eV at +1, 0.01 eV at 0, 0.01 eV at −1, 0.01 eV at −2 and 0.13 eV at −3.", "At a charge of 0 the defect can capture an electron from the conduction-band bottom, which frees 0.83 eV. Its luminescence isn't settled, since its levels aren't, so these numbers are only for information. The atoms then move, by 1.7 amu^½ Å in mass-weighted distance, and give 0.09 eV to phonons, so the emission peaks at 0.74 eV. By the forces that set off that motion, the phonons' mean energy is 20 meV, and so the Huang–Rhys factor is 4.6. That makes the band 0.10 eV wide at half its height in the cold, and 0.16 eV at 300 K. The two states' parabolas cross 1.6 eV up, which is the classical barrier to capture without light. Any error in HSE06's gap passes into these energies.", "That near the conduction-band bottom, and at so high a charge, (−1/−2) and (−2/−3) may not lie in the gap at all, given the error of the correction for the cell's size. Not every starting structure settled in the search for a distortion that traps a hole at a charge of 0, so a lower state at a charge of +1 may have been missed.", "No functional gave this defect settled charges or levels, so there are none to compare.", "Across a series of dopants on W's site in this crystal, r²SCAN+rVV10, HSE06 and DD-RSH-CAM mostly agree on the trend of the levels that all three give as values. Among 15 dopants, 109 pairs of those levels have the same charges and lie at least 5% of the gap apart in some functional, and all three put 108 of these pairs in the same order. That leaves out any level that one of them doesn't settle, on which they may agree less. On whether a dopant can turn positive, negative, both or neither anywhere in the gap, they agree for 13 of the 15 whose stable charges all three give."]}, "run_times": {"this_property": ["Our DFT code, r²SCAN single point, 2 runs (6 atoms): 4 s (363 k-points) and 6 s (98 k-points) on 4 vCPUs.", "Our DFT code, r²SCAN single point with band energies, 3 runs (6 atoms): from 4 s (98 k-points, bands at 27 k-points) to 15 s (243 k-points, bands at 4 k-points) on 4 vCPUs, summing to 28 s.", "Our DFT code, HSE06 single point with band energies (6 atoms, 128 k-points, bands at 3 k-points): 21 s on 16 vCPUs (AMD EPYC).", "Our DFT code, r²SCAN DFPT Γ-point phonons, permittivity and Born charges with their ground state (6 atoms, 128 k-points, further k-points of its own for the field's response): 44 s on 4 vCPUs (AMD EPYC 9R45).", "pydefect, finite-size charge corrections, 53 runs: 1 to 4 s each on 4 vCPUs (AMD EPYC), summing to 2.4 min.", "Its runs, timed or not, include those on the perfect crystal, and the semilocal search for the defect's structures."]}}